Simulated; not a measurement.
{"formula": "Y8Ge3Se4S", "space_group": "R-3m", "property": "optical response and colour of a metal", "method": {"name": "r²SCAN", "program": "dft", "known_error": "In our tests on 21 metals, its reflectance near 633 nm missed the measured one by 4 percentage points in the median, but by 19 to 28 in copper, TiN and AuAl₂, and in an earlier test by 38 in VN."}, "notes": ["The spectrum is that of independent particles, without local fields or spin–orbit coupling. The free electrons' damping isn't calculated, but taken as 0.1 eV. The transitions between bands are smeared by 0.1 eV, and their lifetimes, which would smooth peaks and dips, are left out.", "A reflectance is a flat surface's at normal incidence, and the colour is that of its mirror reflection in daylight. They and ε are means over polarisations. The film is free-standing and has that mean ε, and the sunlight is AM1.5G. The sphere is far smaller than the wavelength, and a value for a range is a mean over photon energy.", "The lowest plasmon is taken as the first energy at which ε₁ rises through zero with an ε₂ under 2, or under 5 if that zero is sharp. The strongest peak of energy loss can lie far higher. Over 8 eV ε₁ often grazes zero, so the plasmon can be many eV wide, and another zero could have counted. Its energy hasn't been tested against measurement."], "structure": {"cell": {"a": 8.19, "c": 20.194}, "sites": [["Y", "6c", 0, 0, 0.2457], ["Y", "18h", 0.1649, 0.8351, 0.0884], ["Ge", "9d", 0.5, 0, 0.5], ["Se", "3a", 0, 0, 0], ["Se", "9e", 0.5, 0, 0], ["S", "3b", 0, 0, 0.5]], "relaxed_in": "r²SCAN", "starting_structure": "a calculated one from the Alexandria database"}, "values": {"unscreened_plasma_energy_of_free_electrons_eV": 3.56, "least_unscreened_plasma_energy_over_polarisations_eV": 3.49, "polarisation_of_plasmon_and_onset": "none, as they are those of the mean ε", "lowest_plasmon_eV": 16.17, "interband_onset_eV": null, "reflectance_percent": {"450 nm": 32, "550 nm": 32, "633 nm": 34, "650 nm": 34}, "permittivity_at_633_nm": {"ε1": 5.5, "ε2": 9.0}, "interband_ε2": {"0.5 eV": 6.6, "0.75 eV": 1.7, "1 eV": 3.2, "1.25 eV": 5.5, "1.5 eV": 7.2, "2 eV": 8.6, "3 eV": 7.7, "5 eV": 6.8}, "colour_CIELAB": {"L*": 63, "a*": 2, "b*": 1, "C*": 2}, "sunlight_absorbed_by_an_opaque_piece_percent": 63, "daylight_through_a_10_nm_film_percent": 47, "width_of_hyperbolic_range_eV": 0.0, "absorption_of_a_small_sphere_in_water_um2_per_um3": {"400 to 700 nm": 15, "700 to 1350 nm": 9.4}, "mean_interband_ε2_from_800_to_2500_nm": 4.2}, "ground_state": {"method": "r²SCAN", "program": "dft", "energy_above_hull_meV_per_atom": 4, "magnetic_order": "none"}, "notes_on_the_results": {"notes": ["The free electrons' plasma energy is 3.56 eV (3.6 across c and 3.5 along c). The mean ε₁ first rises through zero at 0.99 eV, but with an ε₂ of 4.4 that is too damped to count as a plasmon. With such a loss a zero counts only if its width is under a fifth of its energy, and this one's width is 0.27 eV, which depends on the assumed damping. The lowest zero that is sharp, or has little loss, is the plasmon at 16.17 eV. By axis, the lowest plasmons are: none under 8 eV (a zero at 0.98 eV is too damped) across c and 1.01 eV along c.", "Up to 8 eV, the mean ε₂ of the transitions between bands has local peaks of 8.8 at 1.9 eV and 8.3 at 5.9 eV. It is already over 1 at 0.3 eV, the lowest energy that is looked at, so no onset is given. A clear window, in which it stays under 1 just above the plasmon, is looked for only where the plasmon lies under 5 eV.", "Between 0.5 and 5 eV, a small sphere of it in water absorbs with its most prominent peak at 0.91 eV, where its cross-section for each volume is 26 μm² per μm³ and ε is −3.7 + 2.4i for the polarisation that absorbs most. By 5 eV that cross-section has risen further, to 42. The sphere's plasmon needs ε₁ near −3.5 and a small ε₂.", "From 6.22 eV to 6.89 eV, ε₁ is negative for one polarisation and positive for another. But to count as hyperbolic it has to be larger in size than ε₂ in both, and no such range is 0.05 eV wide. Within that stretch it comes nearest at 6.70 eV, where ε is −0.55 + 6.8i across c and 0.62 + 7.4i along c."]}, "run_times": {"this_property": ["r²SCAN single point with independent-particle optics (16 atoms, 196 k-points, 251 bands, k·p interpolation between the k-points): 3.4 min on 4 vCPUs (AMD EPYC)."]}}